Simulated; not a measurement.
{"series": "Reduction of W(V) with n × chloride, at a net charge of −1, to W(IV), with a proton for each electron", "what_changes": "the number of ligands, n", "about": "These values are gathered from the members' own records, and the series may have further members that aren't given here. A pair of members is compared in the methods that have both. The methods disagree on it if two put it in opposite orders, each by more than any stated margin, and it's otherwise too close to tell if one is within that margin. Signs are counted likewise. A percentage is null where the mean size is within the margin. Agreement between methods doesn't show that they're right.", "quantities": [{"quantity": "standard potential against the hydrogen electrode, in V, with 12 outer waters", "methods_and_checks": ["Single points in def2-TZVPD and SMD water, with any CCSD(T) in a local approximation (DLPNO) and near its basis limit, on B3LYP-D4's structures and vibrations of the lowest forms that a learned potential proposed, at 25 °C. Any CCSD(T) has ωB97M-V's outer waters. All methods share their arrangements, which scatter by about 6 kJ/mol a solute, so small differences between members may be chance. Against 76 potentials that were measured, or follow from measured constants, ωB97M-V's values with 12 outer waters were 0.20 V off on average (34% of their mean size), with a mean error of +0.12. The other methods' average misses were: PBE0-D3(BJ) 0.19, r²SCAN-D4 0.31, CCSD(T) 0.08 (on 12). Between like-charged cases that differ only in the ion or the ligand, the 104 changes were off by 35% of their measured mean size, and 96% of the 83 of 0.2 V or more had the right sign. Within one oxidation state, the 46 changes were off by 14% of their measured mean size, and 100% of the 35 of 0.2 V or more had the right sign. The check of ωB97M-V, whose marks were 0.3 V, 50% and 85%, was passed."], "members": [{"member": "n = 1", "note": "[WOCl(OH)₃(H₂O)]⁻ + H⁺ + e⁻ ⇌ [WCl(OH)₄(H₂O)]⁻.", "ωB97M-V": -0.69, "PBE0-D3(BJ)": -0.74, "r²SCAN-D4": -0.95}, {"member": "n = 2", "note": "[WOCl₂(OH)₂(H₂O)]⁻ + H⁺ + e⁻ ⇌ [WCl₂(OH)₃(H₂O)]⁻.", "ωB97M-V": -0.4, "PBE0-D3(BJ)": -0.49, "r²SCAN-D4": -0.71}], "agreement": {"margin": 0.05, "all methods": {"on_each_member's_sign": {"agree": 2, "disagree": 0}, "on_each_pair's_order": {"agree": 1, "disagree": 0}}, "PBE0-D3(BJ) against ωB97M-V": {"on_each_member's_sign": {"agree": 2, "disagree": 0}, "on_each_pair's_order": {"agree": 1, "disagree": 0}, "mean_difference": -0.07, "mean_absolute_difference_as_percent_of_the_mean_size": 12.8, "mean_absolute_difference_in_changes_between_members_as_percent_of_their_mean_size": 13.8}, "r²SCAN-D4 against ωB97M-V": {"on_each_member's_sign": {"agree": 2, "disagree": 0}, "on_each_pair's_order": {"agree": 1, "disagree": 0}, "mean_difference": -0.285, "mean_absolute_difference_as_percent_of_the_mean_size": 52.3, "mean_absolute_difference_in_changes_between_members_as_percent_of_their_mean_size": 17.2}}}, {"quantity": "standard potential against the hydrogen electrode, in V, with no outer waters", "methods_and_checks": ["Single points in def2-TZVPD and SMD water, with any CCSD(T) in a local approximation (DLPNO) and near its basis limit, on B3LYP-D4's structures and vibrations of the lowest forms that a learned potential proposed, at 25 °C. Each species' form was chosen by ωB97M-V, allowing for outer waters, and so needn't be its lowest without them, or in another method. Against 76 potentials that were measured, or follow from measured constants, ωB97M-V's values with no outer waters were 0.47 V off on average (83% of their mean size), with a mean error of +0.43. The other methods' average misses were: PBE0-D3(BJ) 0.36, r²SCAN-D4 0.27, LC-ωPBE-D3(BJ) 0.44, CCSD(T) 0.29 (on 12). Between like-charged cases that differ only in the ion or the ligand, the 104 changes were off by 29% of their measured mean size, and 99% of the 83 of 0.2 V or more had the right sign. Within one oxidation state, the 46 changes were off by 18% of their measured mean size, and 100% of the 35 of 0.2 V or more had the right sign. The check of ωB97M-V, whose marks were 0.3 V, 50% and 85%, was missed."], "members": [{"member": "n = 1", "note": "[WOCl(OH)₃(H₂O)]⁻ + H⁺ + e⁻ ⇌ [WCl(OH)₄(H₂O)]⁻.", "ωB97M-V": -0.84, "PBE0-D3(BJ)": -0.92, "r²SCAN-D4": -1.13, "LC-ωPBE-D3(BJ)": -0.79}, {"member": "n = 2", "note": "[WOCl₂(OH)₂(H₂O)]⁻ + H⁺ + e⁻ ⇌ [WCl₂(OH)₃(H₂O)]⁻.", "ωB97M-V": -0.61, "PBE0-D3(BJ)": -0.69, "r²SCAN-D4": -0.9, "LC-ωPBE-D3(BJ)": -0.57}], "agreement": {"margin": 0.05, "all methods": {"on_each_member's_sign": {"agree": 2, "disagree": 0}, "on_each_pair's_order": {"agree": 1, "disagree": 0}}, "PBE0-D3(BJ) against ωB97M-V": {"on_each_member's_sign": {"agree": 2, "disagree": 0}, "on_each_pair's_order": {"agree": 1, "disagree": 0}, "mean_difference": -0.08, "mean_absolute_difference_as_percent_of_the_mean_size": 11.0, "mean_absolute_difference_in_changes_between_members_as_percent_of_their_mean_size": 0.0}, "r²SCAN-D4 against ωB97M-V": {"on_each_member's_sign": {"agree": 2, "disagree": 0}, "on_each_pair's_order": {"agree": 1, "disagree": 0}, "mean_difference": -0.29, "mean_absolute_difference_as_percent_of_the_mean_size": 40.0, "mean_absolute_difference_in_changes_between_members_as_percent_of_their_mean_size": 0.0}, "LC-ωPBE-D3(BJ) against ωB97M-V": {"on_each_member's_sign": {"agree": 2, "disagree": 0}, "on_each_pair's_order": {"agree": 1, "disagree": 0}, "mean_difference": 0.045, "mean_absolute_difference_as_percent_of_the_mean_size": 6.2, "mean_absolute_difference_in_changes_between_members_as_percent_of_their_mean_size": 4.3}}}]}